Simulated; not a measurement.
{"formula": "CoCrN2", "space_group": "I-42d", "property": "Bader charges", "method": {"name": "r²SCAN, with Bader's analysis of the density", "program": "our DFT code", "known_error": "In our tests on over 100 crystals, our DFT code's and VASP's mean charges of an element differed by 0.01 e in the median, and by about 0.3 e at most, in perchlorates, where our DFT code's match a calculation with all the electrons."}, "notes": ["A Bader charge is not an oxidation state: in a salt it's usually smaller, and in an alloy it also counts how the atoms share the space.", "Our own script averages the atoms' charges, and gives any maximum of the density on a bond between two like atoms of a non-metal or metalloid to those atoms.", "Electrons between the atoms, as in an electride, count as an atom's unless the density has a maximum there.", "The remaining notes are on the crystal's structure and ground state.", "r²SCAN can give a metal moments that are too large, or that the real one lacks, and can choose the wrong order.", "r²SCAN puts the magnetic metals Cr, Fe and Co too low in energy beside many of their compounds, so this crystal's energy above the hull may be too high."], "caution": "The crystal's structure or ground state is in some doubt; see the notes after the results.", "structure": {"cell": {"a": 4.368, "c": 8.703}, "sites": [["Co", "4a", 0, 0, 0], ["Cr", "4b", 0, 0, 0.5], ["N", "8d", 0.2703, 0.25, 0.125]], "relaxed_in": "r²SCAN", "starting_structure": "a calculated one from the Alexandria database"}, "values": {"mean_charges_e": {"Co": 1.09, "Cr": 1.64, "N": -1.36}, "mean_basin_volumes_Å3": {"Co": 10.0, "Cr": 8.3, "N": 11.6}}, "ground_state": {"method": "r²SCAN", "program": "our DFT code", "energy_above_hull_meV_per_atom": 78, "magnetic_order": "ferrimagnetic"}, "notes_on_the_results": {"notes": ["The remaining notes are on the crystal's structure and ground state.", "The ground state's bands, in r²SCAN, touch or overlap only slightly, and that functional can close a real gap."]}, "run_times": {"this_property": ["Our DFT code, r²SCAN single point with Bader charges (8 atoms, 1,024 k-points, spin-polarised): 85 s on 4 vCPUs (AMD EPYC)."]}}